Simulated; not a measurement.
{"formula": "Li6UO6", "space_group": "R-3m", "property": "refractive index and optical absorption", "method": {"name": "r²SCAN with spin–orbit coupling, by independent particles, with the shift that would give HSE06's gap without the coupling, and without excitons, local fields or phonons", "program": "dft", "known_error": "In our tests it missed 15 measured gaps of compounds of Tl, Pb or Bi by 0.4 eV on average, mostly too low, and eight refractive indices were 4% too high."}, "notes": ["Each transition is smeared by 0.1 eV, which limits how well an onset is placed.", "The remaining notes are on the crystal's structure and ground state.", "Where empty 5f levels set the gap, that in r²SCAN can be far narrower than a hybrid functional's, and we haven't tested it against measurement.", "With spin–orbit coupling a gap in r²SCAN is usually too narrow, so it needn't be nearer the real one than the gap without."], "caution": "Some of these results are doubtful; see the notes after them.", "values": {"refractive_index_at_long_wavelengths": 1.76, "electronic_permittivity": 3.09, "refractive_index_at_589_nm": 1.79, "refractive_index_at_589_nm_by_polarisation": {"across c": 1.82, "along c": 1.74}, "birefringence_at_long_wavelengths": 0.07, "birefringence_at_589_nm": 0.075, "abbe_number": 32, "onset_of_direct_absorption_at_1_per_μm_eV": 4.58, "onset_above_band_gap_eV": 0.89, "onset_of_direct_absorption_at_10_per_μm_eV": 5.58, "direct_absorption_at_589_nm_per_μm": 0, "efficiency_of_an_ideal_solar_cell_0.5_μm_thick_by_direct_absorption_percent": 0.1}, "structure": {"cell": {"a": 8.368, "c": 7.353}, "sites": [["Li", "18f", 0.3551, 0, 0], ["U", "3a", 0, 0, 0], ["O", "18h", 0.1241, 0.8759, 0.1456]], "relaxed_in": "r²SCAN", "starting_structure": "a calculated one from the Materials Project"}, "ground_state": {"method": "r²SCAN", "program": "dft", "energy_above_hull_meV_per_atom": 0, "magnetic_order": "none"}, "notes_on_the_results": {"notes": ["Every transition is moved up by 1.67 eV, which without the coupling would make the least direct gap 4.06 eV, as in HSE06. The coupling narrows r²SCAN's least direct gap by 0.37 eV, to 2.03 eV, which the shift makes 3.70 eV. It narrows r²SCAN's band gap by 0.37 eV, and the same change turns the 4.06 eV in HSE06 into 3.70 eV.", "Direct absorption that is under 1 per μm, but can still matter in a thick piece, begins at the least direct gap of 3.70 eV.", "Some polarisation reaches 1 per μm at 3.94 eV, and each has done so by 4.29 eV. But they don't all reach it at once until 4.61 eV. By axis, it is first reached at 4.28 eV across c and 3.94 eV along c.", "Up to 11 eV, the mean ε₂, smoothed, has peaks of 3.1 at 5.9 eV, 2.1 at 7.0 eV, 4.1 at 8.1 eV and 3.2 at 9.3 eV.", "Without the coupling, by the same functional and shift, absorption would reach 1 per μm at 4.63 eV, which is 0.57 eV above its band gap of 4.06 eV; the spread between polarisations would be 0.25 eV; the index at 589 nm would be 1.80; the Abbe number would be 32.4; a film's efficiency would be 0.0%.", "With an empty 5f shell, the real absorption can begin far under HSE06's gap. UO₃'s begins about 1 eV under it (Wei et al., Chem. Sci. 16, 6744, 2025), and uranyl salts absorb from 2.5 eV (Skrodzki et al., Sci. Rep. 8, 11629, 2018), though our HSE06 gives UO₂F₂ a gap of 5.0 eV. r²SCAN misplaces the f levels of uranium, so the transitions from or to them are unreliable."]}, "run_times": {"this_property": ["r²SCAN single point (13 atoms, 80 k-points): 5 s on 4 vCPUs (AMD EPYC).", "HSE06 single point with band energies (13 atoms, 80 k-points, bands at 3 k-points): 39 s on 16 vCPUs (AMD EPYC).", "r²SCAN+SOC single point with band energies (13 atoms, 80 k-points, with a search for the band edges over many further k-points): 27 s on 16 vCPUs (AMD EPYC).", "r²SCAN+SOC single point with independent-particle optics (13 atoms, 100 k-points, 12,500-point k-mesh for the optics, 94 empty bands): 13 min on 32 vCPUs (AMD EPYC).", "r²SCAN single point with independent-particle optics (13 atoms, 100 k-points, 12,500-point k-mesh for the optics, 47 empty bands): 1.8 min on 16 vCPUs (AMD EPYC).", "r²SCAN single point with independent-particle optics (13 atoms, 5×5×5 k-mesh, 47 empty bands): 1.9 min on 4 vCPUs (AMD EPYC).", "Together these used 8.1 vCPU-hours."]}}